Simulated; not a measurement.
{"material": "Al0.67Sc0.33N with La on 12.5% of the cation sites, stress-free", "series": ["Wurtzites with 6 La on cation sites, in a cell of 48 formula units, stress-free: the host changes", "Al0.67Sc0.33N with 6 X on cation sites, in a cell of 48 formula units, stress-free: the element X changes", "Al0.67Sc0.33N with n La on cation sites, in a cell of 48 formula units, stress-free: the number n changes"], "method": "Plane-wave PAW DFT in our DFT code, with static nuclei, in a neutral periodic cell of 48 formula units, Al26Sc16La6N48. Structures were searched with the learned potential PET-MAD, which also proposed the steps, and relaxed on r²SCAN+rVV10's forces at the k-point (¼, ¼, ¼). Values in r²SCAN, PBEsol and LDA are each relaxed again in that functional, on its own lattice, and HSE06's are single points on the r²SCAN+rVV10 structures. Energies, gaps and charges are taken on four k-points that include Γ, after a search for lower electronic states, which also tries spin in the main method, and in the others if the gap is narrow. A gap is between the last filled and the first empty level there, a defect's included. The smooth cutoff is centred at 570 eV, or 510 eV in HSE06. The cell's size and c/a are free, and it keeps its hexagonal shape. The cations are in one fixed quasi-random arrangement. Coordinations are Hoppe's effective ones, with their weighted bond lengths. The dopants' and vacancies' sites aren't searched again in the reversed state, so it can differ in energy. Uniform reversal is a climbing elastic band on which the columns of atoms along c are held in step. The atoms are otherwise free. A barrier is its top over the starting state. That top wasn't tested for a second unstable direction, so a lower way may lie beside it. The polarisation is half the charge that a reversal moves along c, by Berry phases. Those phases, and the images' and the reversed state's energies, are at (¼, ¼, ¼). The steepest slope is the field along c at which the band's own path would run downhill throughout. Nothing is relaxed in a field, so it only estimates the intrinsic coercive field. Real films switch by nuclei and moving walls, at lower fields. The free path holds no atoms, and its barrier depends on the cell's size. It was searched with PET-MAD, on which its way between the saddles rests. The other methods have only the saddle that is highest in the main one.", "known_errors": ["The checks against measurements give mean differences, for r²SCAN+rVV10 unless another method is named. Our marks were set beforehand. A value's is in brackets, and changes between compositions or stresses have to be within 50% of their size, with 80% going the right way.", "The polarisation, against the remanent one of AlScN, AlBN, AlYN, AlGdN, GaScN and ZnMgO films: 7% off on 15 values (mark 10%); the changes are 37% off; 6 of 6 go the right way. This met our marks.", "The steepest slope of a uniform reversal's energy against its polarisation, in stress-free cells, against alloy films' coercive fields: 4.0 times as large on 9 values (mark 50%). This missed our marks. In clamped AlScN it's 6 times. Films switch by nuclei and moving walls.", "That slope's relative changes, against those of coercive fields: the changes are 39% off; 12 of 14 go the right way. This met our marks.", "Barriers have no measured values. Other dopants weren't checked, nor the effects of vacancies.", "VASP's r²SCAN+rVV10 differs by 1% on 6 barriers (of 228 meV per formula unit on average).", "In undoped crystals, on 24 barriers (of 409 meV per formula unit on average), the differences from the RPA are 3% for r²SCAN+rVV10, 4% for r²SCAN, 8% for PBEsol, 4% for LDA and 2% for HSE06.", "The free path is searched twice, the second time harder, and the lower sound one is kept. ", "Our DFT code warns that the Berry phases' mesh is coarse, but 2×2×4 k-points changed 7 polarisations by 0.2% at most.", "Another quasi-random arrangement of the dopants changed 12 uniform barriers by 4% on average, and 19 meV per formula unit at most."], "starting_state": {"r²SCAN+rVV10": {"a_A": 3.372, "c_A": 5.137, "c_over_a": 1.524, "mean_u": 0.3974, "least_and_most_buckling_of_a_column_A": [0.26, 0.69], "volume_per_cation_site_A3": 25.29, "by_element": {"Al": {"coordination": 3.9, "bond_A": 1.921, "bader_charge_e": 2.48}, "Sc": {"coordination": 4.1, "bond_A": 2.106, "bader_charge_e": 1.88}, "La": {"coordination": 4.2, "bond_A": 2.355, "bader_charge_e": 1.8}, "N": {"coordination": 3.5, "bond_A": 1.983, "bader_charge_e": -2.19}}}, "gap_eV": {"r²SCAN+rVV10": 2.8, "HSE06": 3.63}}, "uniform_reversal": {"by the layered hexagonal structure": {"motion": "Each buckled layer flattens, and buckles the other way.", "barrier_meV_per_formula_unit": {"r²SCAN+rVV10": 136.8, "r²SCAN": 144.3, "PBEsol": 103.5, "LDA": 99.1, "HSE06": 136.7}, "polarisation_uC_per_cm2": {"r²SCAN+rVV10": 100.6, "r²SCAN": 101.1, "PBEsol": 99.0, "LDA": 99.6}, "steepest_slope_as_a_field_there_and_back_MV_per_cm": {"r²SCAN+rVV10": [20.9, 23.6], "r²SCAN": [21.6, 25.3], "PBEsol": [15.9, 17.8], "LDA": [15.8, 17.1]}, "reversed_state's_energy_meV_per_formula_unit": {"r²SCAN+rVV10": 21.6, "r²SCAN": 21.2, "PBEsol": 18.8, "LDA": 20.1}, "r²SCAN+rVV10": {"anions'_mean_travel_against_the_cations_A": 1.053, "effective_charge_of_an_anion_over_that_travel_e": -3.02, "images": {"charge_switched_uC_per_cm2": [0.0, 4.2, 10.4, 20.8, 36.6, 60.0, 90.4, 130.1, 159.6, 178.3, 189.1, 196.3, 201.2], "energy_meV_per_formula_unit": [0.0, 7.0, 25.2, 59.3, 97.6, 123.5, 131.0, 136.7, 122.2, 89.8, 55.6, 28.9, 21.6], "largest_force_left_eV_per_A": 0.07}}, "top": {"r²SCAN+rVV10": {"a_A": 3.569, "c_A": 4.46, "c_over_a": 1.25, "mean_u": 0.5264, "least_and_most_buckling_of_a_column_A": [-0.16, -0.04], "volume_per_cation_site_A3": 24.59, "by_element": {"Al": {"coordination": 4.1, "bond_A": 1.96, "bader_charge_e": 2.49}, "Sc": {"coordination": 4.6, "bond_A": 2.134, "bader_charge_e": 1.88}, "La": {"coordination": 4.7, "bond_A": 2.384, "bader_charge_e": 1.78}, "N": {"coordination": 3.8, "bond_A": 2.026, "bader_charge_e": -2.2}}}, "gap_eV": {"r²SCAN+rVV10": 1.69, "HSE06": 2.4}}}}, "lowest_free_path_found": {"search": "PET-MAD relaxed 10 paths, towards 1 reversed state. The one that was kept, by its r²SCAN+rVV10 top, began as the route by the layered hexagonal structure, taken by single columns. It has 17 high summits in PET-MAD, of which r²SCAN+rVV10 refined 1.", "barrier_meV_per_formula_unit": {"r²SCAN+rVV10": 38.3, "r²SCAN": 34.2, "PBEsol": 37.5, "LDA": 40.1, "HSE06": 33.2}, "PET-MAD": {"deepest_well_on_the_way_under_both_polar_states_meV_per_formula_unit": 12}, "r²SCAN+rVV10": {"barrier_eV_per_cell": 1.84, "barrier_over_the_lowest_uniform_one": 0.28, "columns_at_the_top": {"under a fifth of the way": 5, "on their way": 1, "over four fifths of the way": 18}}, "top": {"r²SCAN+rVV10": {"a_A": 3.381, "c_A": 5.201, "c_over_a": 1.538, "mean_u": 0.5589, "least_and_most_buckling_of_a_column_A": [-0.73, 0.7], "volume_per_cation_site_A3": 25.74, "by_element": {"Al": {"coordination": 3.9, "bond_A": 1.914, "bader_charge_e": 2.48}, "Sc": {"coordination": 4.0, "bond_A": 2.103, "bader_charge_e": 1.87}, "La": {"coordination": 4.2, "bond_A": 2.37, "bader_charge_e": 1.82}, "N": {"coordination": 3.5, "bond_A": 1.977, "bader_charge_e": -2.2}}}, "gap_eV": {"r²SCAN+rVV10": 2.67, "HSE06": 3.44}}}, "changes": {"from": "AlN with Sc on 33.3% of the cation sites, stress-free", "the barrier to uniform reversal by the layered hexagonal structure, in meV per formula unit": {"r²SCAN+rVV10": 55.0, "r²SCAN": 53.1, "PBEsol": 50.8, "LDA": 53.1, "HSE06": 56.4, "methods_agree_on_the_sign": "yes"}, "the barrier on the lowest free path found, in meV per formula unit": {"r²SCAN+rVV10": -21.7, "r²SCAN": -23.9, "HSE06": -23.7, "methods_agree_on_the_sign": "yes"}, "the polarisation that reverses by the layered hexagonal structure, in μC/cm²": {"r²SCAN+rVV10": -9.9, "r²SCAN": -10.2, "PBEsol": -9.4, "LDA": -9.0, "methods_agree_on_the_sign": "yes"}}, "r²SCAN+rVV10_structure_at_the_top_by_the_layered_hexagonal_structure": {"cell_A": [[10.706, 0.0, 0.0], [0.0, 12.362, 0.0], [0.0, 0.0, 8.919]], "fractional_positions": {"Al": "0.9870 0.9902 0.9658; 0.1562 0.1950 0.9749; 0.9883 0.1418 0.2056; 0.9822 0.9942 0.4688; 0.9856 0.1388 0.7310; 0.1524 0.9248 0.2227; 0.0315 0.4911 0.4583; 0.0287 0.6497 0.7216; 0.1505 0.9213 0.7115; 0.3363 0.1591 0.2076; 0.5119 0.4153 0.2261; 0.5058 0.2479 0.4597; 0.3617 0.5208 0.9720; 0.4946 0.7662 0.9630; 0.4972 0.9277 0.2204; 0.4908 0.7696 0.4653; 0.5000 0.9235 0.7105; 0.8382 0.2284 0.9789; 0.6653 0.1653 0.2264; 0.6592 0.0089 0.4611; 0.8383 0.2197 0.4565; 0.6648 0.1621 0.7089; 0.8160 0.9316 0.2122; 0.6381 0.5199 0.4645; 0.6404 0.6831 0.7093; 0.8119 0.9349 0.7176", "Sc": "0.2000 0.4143 0.2066; 0.0188 0.4921 0.9801; 0.1578 0.7606 0.9627; 0.1634 0.7585 0.4742; 0.3256 0.9881 0.9718; 0.5042 0.2533 0.9806; 0.3308 0.9985 0.4667; 0.3428 0.1539 0.7288; 0.5150 0.4177 0.7082; 0.3343 0.6846 0.2144; 0.3546 0.5196 0.4617; 0.3393 0.6845 0.7215; 0.6569 0.0105 0.9724; 0.8566 0.3908 0.2404; 0.8118 0.7678 0.9514; 0.6399 0.6825 0.2191", "La": "0.1483 0.2431 0.4642; 0.2016 0.3981 0.7347; 0.9777 0.6724 0.2175; 0.8441 0.3979 0.7044; 0.6936 0.5027 0.9674; 0.8276 0.7559 0.4826", "N": "0.9869 0.9891 0.2322; 0.1618 0.2221 0.1970; 0.9782 0.1394 0.4873; 0.1928 0.4370 0.4610; 0.9863 0.9851 0.7339; 0.1482 0.2045 0.7622; 0.9883 0.1420 0.9853; 0.2044 0.4501 0.9883; 0.0211 0.4886 0.2282; 0.1643 0.7713 0.2314; 0.0141 0.6428 0.5097; 0.1436 0.9289 0.4818; 0.0251 0.4998 0.7375; 0.1557 0.7630 0.7284; 0.9852 0.6689 0.9530; 0.1449 0.9261 0.9851; 0.3272 0.0013 0.2296; 0.4963 0.2496 0.2347; 0.3563 0.1651 0.4837; 0.5118 0.4077 0.4715; 0.3277 0.9833 0.7280; 0.5167 0.2468 0.7324; 0.3342 0.1588 0.9820; 0.5011 0.4226 0.9944; 0.3714 0.5144 0.2279; 0.4880 0.7785 0.2334; 0.3382 0.6922 0.4807; 0.5086 0.9229 0.4778; 0.3696 0.5208 0.7376; 0.5007 0.7727 0.7288; 0.3414 0.6818 0.9767; 0.4965 0.9158 0.9866; 0.6547 0.0087 0.2350; 0.8352 0.2174 0.2340; 0.6644 0.1696 0.4699; 0.9142 0.3672 0.4644; 0.6502 0.0098 0.7258; 0.8294 0.2088 0.7381; 0.6732 0.1764 0.9980; 0.8735 0.3785 0.9929; 0.6816 0.4925 0.2623; 0.7915 0.7814 0.2168; 0.6243 0.6714 0.4753; 0.8173 0.9439 0.4850; 0.6677 0.5263 0.6920; 0.7790 0.7812 0.7314; 0.6398 0.6827 0.9767; 0.8270 0.9345 0.9793"}}, "run_times": ["one route's r²SCAN+rVV10 relaxations and elastic bands in our DFT code, with starts and steps from PET-MAD (96 atoms): 807 s on 8 vCPUs (AMD EPYC).", "a search for paths with PET-MAD, and its r²SCAN+rVV10 saddles in our DFT code, 2 runs (96 atoms): 1,706 to 5,364 s each on 16 vCPUs (AMD EPYC).", "r²SCAN+rVV10 single points in our DFT code, with a search for lower electronic states and Bader charges (96 atoms): 317 s on 16 vCPUs (AMD EPYC).", "the phases, bands and saddle relaxed again in r²SCAN, in our DFT code, with steps from PET-MAD (96 atoms): 442 s on 8 vCPUs (AMD EPYC).", "r²SCAN single points in our DFT code, with a search for lower electronic states (96 atoms): 222 s on 16 vCPUs (AMD EPYC).", "the phases, bands and saddle relaxed again in PBEsol, in our DFT code, with steps from PET-MAD (96 atoms): 401 s on 8 vCPUs (AMD EPYC).", "PBEsol single points in our DFT code, with a search for lower electronic states (96 atoms): 54 s on 16 vCPUs (AMD EPYC).", "the phases, bands and saddle relaxed again in LDA, in our DFT code, with steps from PET-MAD (96 atoms): 352 s on 8 vCPUs (AMD EPYC).", "LDA single points in our DFT code, with a search for lower electronic states (96 atoms): 32 s on 16 vCPUs (AMD EPYC).", "HSE06 single points in our DFT code, with a search for lower electronic states (96 atoms): 39 s on one H200.", "r²SCAN+rVV10 single points in our DFT code, with a search for lower electronic states and Berry phases (96 atoms): 314 s on 16 vCPUs (AMD EPYC).", "r²SCAN single points in our DFT code, with a search for lower electronic states and Berry phases (96 atoms): 313 s on 16 vCPUs (Intel Xeon).", "PBEsol single points in our DFT code, with a search for lower electronic states and Berry phases (96 atoms): 91 s on 16 vCPUs (Intel Xeon).", "LDA single points in our DFT code, with a search for lower electronic states and Berry phases (96 atoms): 59 s on 16 vCPUs (AMD EPYC)."]}